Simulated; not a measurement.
{"property": "adsorption energy", "adsorbate": "CH4", "adsorbate_name": "methane", "adsorbate_formula": "CH4", "surface": "bare Ru(10-10)", "series": ["Adsorption of the hydrides of C, N, O and F on bare Ru(10-10), changing the element"], "definition": "The energy of the slab with one adsorbate, less those of the relaxed clean slab and the free adsorbate, so that a negative one means binding. It has no zero-point, thermal or spin–orbit term.", "method": "Plane-wave PAW DFT, with a dipole correction and Gaussian smearing of 0.2 eV, extrapolated to none. r²SCAN+rVV10 relaxed the slabs at a cutoff of 570 eV with a Γ-centred 3×3 mesh. rev-vdW-DF2 and vdW-DF2 each relaxed the lowest structure and its references again, with no search of its own (so a looser form may be lower in it) and with the slab scaled to its own lattice, at 510 eV (570 for vdW-DF2). The free adsorbate is in a box, at Γ with 0.01 eV of smearing. The DFT code's cutoffs are the middle of a smooth edge, and its single points have its search for lower electronic states. The slab's runs have no spin, though r²SCAN+rVV10 would lower the clean one's free energy at this smearing by 0.22 eV by making it magnetic, which is probably an artefact.", "slab": "The slab was cut from the bulk crystal, with 8 atomic layers. The lowest 4 are held at the bulk's places. Its cell has 64 Ru, and one adsorbate on one side, which is 1.09 per nm².", "search": "The learned potential PET-MAD with D3 and another learned potential proposed poses from 208 starts and 48 further moves. DFT took a few steps in 10 trials, and went on to relax 4. The search was for the whole molecule, and didn't look for its reactions, whose products may lie much lower. Starts were put in contact, so a barrier may lie between the gas and a structure here.", "known_errors": "Against 16 measured energies of NH₃ and small organic molecules on Cu, Ag, Au and Pt, r²SCAN+rVV10 failed our check. It missed them by 0.22 eV on average (31% of their mean), always binding too strongly, and changes between like cases by 0.22 eV (42%). The other methods' errors in the energies were 11% in rev-vdW-DF2, 34% in vdW-DF2 and 55% in RPBE (4 cases). Against the RPA on its own structures, on Cu, Ru, Mo and TiN, r²SCAN+rVV10 bound molecules more strongly by 0.42 eV on average (44%, in 38 cases), and atoms and radicals by 0.45 eV (12%, in 17). rev-vdW-DF2 did so by 21% and 13%. In 70 random cases, two searches that were at least as thorough as this one differed by over 0.05 eV in five (by up to 1.2 eV, or about 50%), and in a sixth only one of them found a minimum with the molecule whole. So a lower structure is missed in a few per cent or more. In 25 cases, 1.3 to 2 times the area moved the energy by 0.02 eV on average (1%), and 0.19 at most. On ten metallic faces two more held layers moved CO's and O's energies by 0.06 eV on average (2%), and by 0.13 at most.", "adsorption_energy_eV": {"r²SCAN+rVV10": -0.36, "rev-vdW-DF2": -0.25, "vdW-DF2": -0.15}, "agreement": "The 3 functionals agree on the sign. They span 0.21 eV, or 58% of r²SCAN+rVV10's value.", "in_r²SCAN+rVV10": {"geometry": {"about": "A bond here is a distance within 0.4 Å of the sum of two covalent radii, or 0.3 Å with H, and a partial one within about 0.7 Å.", "binding": "Its C is near enough to the surface's Ru for a long or partial bond.", "bonds_to_the_surface": {"adsorbate C (which had bonds to 4 H) to surface Ru": {"ang": [2.64], "bond_index_ICOBI": [0.08]}}, "height_of_its_lowest_C_over_the_outermost_Ru_ang": 2.68, "its_most_changed_bonds_free_and_adsorbed_ang": {"C–H": [[1.087, 1.105], [1.087, 1.104], [1.088, 1.088], [1.088, 1.088]]}, "largest_move_in_the_slab_but_for_H_ang": {"Ru": 0.04}, "shortest_distance_to_its_periodic_images_ang": 8.52}, "parts_of_the_energy_eV": {"straining_the_slab": 0.02, "straining_the_adsorbate": 0.03, "joining_the_two_in_those_shapes": -0.41}, "rVV10's_term_within_the_whole_eV": -0.17, "bader_charges_e": {"net_on_the_adsorbate's_atoms": 0.0, "at_its_closest_bonds_before_and_after": {"adsorbate C (which had bonds to 4 H)": [0.02, -0.08], "surface Ru": [-0.06, 0.02]}}, "dipole_of_the_free_adsorbate_debye": 0.0, "work_function_clean_and_covered_eV": [4.83, 4.39], "d_band_centre_of_the_clean_site_from_the_fermi_level_eV": {"Ru": -1.62}, "vibrations": {"about": "Harmonic and unscaled. The slab is fixed. Modes against the surface are rough, and those under 100 cm⁻¹ aren't listed.", "free_per_cm": [3151, 3149, 3149, 3031, 1561, 1561, 1326, 1325, 1325], "adsorbed_per_cm": [3156, 3089, 2939, 2868, 1550, 1497, 1331, 1327, 1211, 220, 168, 154], "change_of_zero_point_energy_on_adsorption_eV": 0.01}, "structure": {"about": "In Å, from the slab's nearest atom, with z along the outward normal.", "cell_ang": [[10.788, 0.0, 0.0], [-5.394, 8.504, 0.0], [0.0, 0.0, 25.0]], "adsorbate": ["C 0.00 0.00 2.64", "H -0.04 0.92 2.04", "H -0.90 -0.04 3.25", "H 0.90 0.04 3.25", "H 0.04 -0.93 2.05"], "nearest_atoms_of_the_slab": ["Ru 0.00 0.00 0.00", "Ru -1.35 2.13 -0.71", "Ru 1.35 -2.13 -0.71", "Ru 1.35 2.13 -0.71", "Ru -1.35 -2.13 -0.71", "Ru -2.72 0.00 -0.04", "Ru 2.72 0.00 -0.04", "Ru 0.00 -4.25 -0.04", "Ru 0.00 4.25 -0.04", "Ru -1.35 0.00 -2.25"]}}, "as_the_other_functionals_relaxed_it": {"rev-vdW-DF2": {"lattice_longer_by_percent": 0.5, "distance_from_its_C_to_Ru_ang": 2.68}, "vdW-DF2": {"lattice_longer_by_percent": 3.6, "binding": "No atom of it is within bonding distance of the surface, and it has no ordinary hydrogen bond.", "distance_from_its_H_to_Ru_ang": 2.9}}, "orbital_levels_from_the_vacuum_eV": {"about": "An empty level within 1.2 eV of the vacuum is left out.", "r²SCAN+rVV10": {"free_adsorbate": {"highest_filled": -9.78}}}, "runs_below": "They are those on the slab with its adsorbate, and any that ran out of memory. The references' had like inputs, and are left out with their warnings. The first steps were stopped after six on purpose, which the DFT code can call a failure.", "run_times": ["relaxations with a learned potential, and not DFT (69 atoms): 19 s on one shared H100.", "search for poses with the learned potential PET-MAD-S 1.6.0 and D3 (69 atoms): 725 s on 16 vCPUs (AMD EPYC).", "r²SCAN+rVV10 first steps from several poses in the DFT code, 3 runs (69 atoms): 1,601 to 5,022 s each on 8 vCPUs (Intel Xeon).", "r²SCAN+rVV10 relaxation, 3 runs (69 atoms): 660 to 1,651 s each on 8 vCPUs (AMD EPYC, Intel Xeon).", "r²SCAN+rVV10 forces at displaced structures, for vibrations, in the DFT code (69 atoms): 3,236 s on 8 vCPUs (AMD EPYC).", "r²SCAN+rVV10 single point (69 atoms): 513 s on 8 vCPUs (AMD EPYC).", "rev-vdW-DF2 relaxation (69 atoms): 164 s on 8 vCPUs (AMD EPYC).", "rev-vdW-DF2 single point (69 atoms): 91 s on 8 vCPUs (AMD EPYC).", "vdW-DF2 relaxation (69 atoms): 909 s on 8 vCPUs (Intel Xeon).", "vdW-DF2 single point (69 atoms): 190 s on 8 vCPUs (Intel Xeon)."]}